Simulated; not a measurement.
{"formula": "Zn2Si2As3P", "space_group": "C2", "property": "point defect", "of": {"defect": "Nb on Si's site"}, "method": {"name": "DD-RSH-CAM supercell at one k-point, with the atoms held where r²SCAN left them after a search in PBEsol, and corrected for its size", "program": "VASP 6.6.1, with our DFT code for the band gap and the permittivities, and pydefect 0.10.1 for the correction", "known_error": "Seventeen donors' levels were 0.19 eV from measured ones on average, but the six deeper than 0.1 eV were 0.4 off and the worst 1.7."}, "notes": ["Charges from +1 to −3 were calculated, in a supercell of 48 atoms whose images lie 10.3 Å apart. There, at one mean-value k-point, away from Γ, VASP relaxed 18 defect structures with PBEsol, and then, with r²SCAN, the best at each charge that the defect held. A relaxation stops, often at its first step in the second functional, once it is predicted to gain under 4 meV more in the first or 8 meV in the second, and that gain is counted. One that runs out of steps may have up to 50 meV left. The size correction (after Kumagai and Oba) uses a static permittivity of 12.2 to 12.3 by axis.", "Where Nb has a partly filled d or f shell, its levels are less sure, since its structures and spins are r²SCAN's, and a hybrid too can misplace such a shell.", "Each charge's spin was chosen in PBEsol, at a k-point that splits degenerate levels, so a higher one may be the true one. Only the nearest neighbours are listed, so longer bonds may be left out.", "The remaining notes are on the crystal's structure and ground state.", "The gap in r²SCAN is typically 20 to 30% too narrow, by our tests."], "values": {"host_band_gap_eV": 1.8, "stable_charges": [1, 0, -1], "transition_levels": [{"charges": "+1/0", "above_valence_band_eV": 0.43, "below_conduction_band_eV": 1.37}, {"charges": "0/-1", "above_valence_band_eV": 1.23, "below_conduction_band_eV": 0.57}]}, "structure": {"cell": {"a": 12.112, "b": 5.557, "c": 5.537, "beta": 116.85}, "sites": [["Zn", "4c", 0.1212, 0, 0.8621], ["Si", "4c", 0.1232, 0.514, 0.3786], ["As", "2a", 0, 0.2726, 0], ["As", "4c", 0.2499, 0.7599, 0.2611], ["P", "2b", 0, 0.74, 0.5]], "relaxed_in": "r²SCAN", "starting_structure": "a calculated one from the Materials Project"}, "ground_state": {"method": "r²SCAN", "program": "our DFT code", "energy_above_hull_meV_per_atom": 4, "magnetic_order": "none"}, "notes_on_the_results": {"notes": ["VASP then ran DD-RSH-CAM on three of the defect's structures and on the perfect cell, with the atoms held. Those are the states that were stable in r²SCAN or might become so, and the hybrid hasn't tested any other charge. The valence-band top is the perfect cell's highest level, moved by r²SCAN's step from its k-point to the true top, and the gap of 1.8 eV is DD-RSH-CAM's by our DFT code. DD-RSH-CAM's share of exact exchange falls from 100% at short range to 9% at long range, which is the inverse of the crystal's electronic permittivity, and is half way between at 0.4 Å.", "As the Fermi level rises through the gap, the defect's charge goes from +1 to 0, then −1. (+1/0) lies 0.43 eV above the valence-band top and 1.37 eV below the conduction-band bottom. (0/−1) lies 1.23 eV above the valence-band top and 0.57 eV below the conduction-band bottom.", "Counting from the valence-band top, the study from r²SCAN's energies, in HSE06's gap of 1.8 eV, has (+1/0) at 0.52 eV; (0/−1) at 1.25 eV. That puts (+1/0) 1.27 eV and (0/−1) 0.54 eV below HSE06's conduction-band bottom.", "At a charge of +1, it has 1 P at 2.41 Å and 3 As at 2.48 Å, where Si had 1 P at 2.27 Å and 3 As at 2.36 Å. At a charge of 0, with one unpaired electron and 83% of the atoms' spin on one Nb, it has 1 P at 2.42 Å and 3 As at 2.51 Å, where Si had 1 P at 2.27 Å and 3 As at 2.36 Å. At a charge of −1, with two unpaired electrons and 86% of the atoms' spin on one Nb, it has 1 P at 2.43 Å and 3 As at 2.51 Å, where Si had 1 P at 2.27 Å and 3 As at 2.36 Å."]}, "run_times": {"this_property": ["Our DFT code, r²SCAN DFPT permittivity and Born charges with their ground state (8 atoms, 128 k-points, 9×9×9 k-mesh for the density and further k-points of its own for the field's response): 89 s on 16 vCPUs (AMD EPYC).", "Our DFT code, RPA@r²SCAN dielectric matrix at one q-point with its ground state (8 atoms, 4 k-points, 694 empty bands, 150 eV screening cutoff): 12 s on 16 vCPUs (AMD EPYC).", "Our DFT code, DD-RSH-CAM single point (8 atoms, 5×5×5 k-mesh): 1.8 min on 16 vCPUs (AMD EPYC).", "Our DFT code, DD-RSH-CAM's screened stand-in single point with band energies (8 atoms, 5×5×5 k-mesh, bands at 3 k-points): 2.4 min on 16 vCPUs (AMD EPYC).", "Our DFT code, r²SCAN single point (8 atoms, 60 k-points): 9 s on 4 vCPUs (AMD EPYC).", "Our DFT code, HSE06 single point with band energies (8 atoms, 5×5×5 k-mesh, bands at 3 k-points): 1.8 min on 16 vCPUs (AMD EPYC).", "Our DFT code, r²SCAN single point with band energies (8 atoms, 135 k-points, bands at 4 k-points): 13 s on 4 vCPUs (AMD EPYC).", "Our DFT code, r²SCAN DFPT Γ-point phonons, permittivity and Born charges with their ground state (8 atoms, 128 k-points, 9×9×9 k-mesh for the density and further k-points of its own for the field's response): 88 s on 16 vCPUs (AMD EPYC).", "pydefect, finite-size charge corrections, 22 runs: 1 to 2 s each on 4 vCPUs, summing to 43 s.", "Its runs, timed or not, include those on the perfect crystal, and the semilocal search for the defect's structures."]}}